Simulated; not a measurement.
{"formula": "Sm2O2(CN2)", "space_group": "P-3m1", "property": "phonon spectrum", "method": {"name": "harmonic phonons by finite displacements in r²SCAN", "program": "Our DFT code for the forces and phonopy 4.13 for the interpolation, with our own scripts for the force constants and sums", "known_error": "In our tests of r²SCAN on insulators without moments, the highest optical frequency at Γ, without any longitudinal shift, was typically 1.3% from the measured one (91 crystals) and the entropy at 298 K 1.2% (62), with nine in ten within about 6 and 4%, but one soft polar mode was 30% too low."}, "notes": ["The force constants are from frozen waves at 8 distinct wavevectors, on a superlattice that is at least 13 Å across.", "The LO–TO splitting is from Born charges and ε∞ found by perturbation theory in our DFT code with r²SCAN.", "The optical frequencies at Γ are without the shift of the longitudinal modes.", "The sums over the modes are given whether or not the crystal survives to each temperature, and leave out anharmonicity and thermal expansion.", "The sums also lack the part of the 4f electrons that are held in the core.", "An instability between the calculated wavevectors could be missed, as could a weak one to a uniform strain.", "The Debye temperature is that of a Debye spectrum with the same mean frequency, and can lie far from the usual one, which rests on the sound waves.", "The dispersion's lines are in the reciprocal axes of the conventional cell, and run from Γ up to the wave that doubles the primitive cell. A point with * is interpolated, which is least sure for the lowest branches, and can make a real mode imaginary. At ζ = 0 the longitudinal modes have their shift for that direction.", "Our tests of these vibrations against measurement had no crystal with a partly filled 4f shell in the core.", "The remaining notes are on the crystal's structure and ground state.", "Sm is calculated as trivalent, with its 4f electrons held in the core, so their moment and levels are left out. Its PAW file is pslibrary's, regenerated with an added f projector that was set by agreement with VASP.", "Sm's empty 4f level may really lie below the conduction band, and narrow the gap.", "The gap in r²SCAN is usually too narrow, unless a real 4f level lies inside it."], "structure": {"cell": {"a": 3.828, "c": 8.269}, "sites": [["Sm", "2d", "1/3", "2/3", 0.3207], ["C", "1a", 0, 0, 0], ["O", "2d", "1/3", "2/3", 0.6031], ["N", "2c", 0, 0, 0.1485]], "relaxed_in": "r²SCAN", "starting_structure": "a calculated one from the Materials Project"}, "values": {"has_imaginary_modes": false, "highest_frequency_cm-1": 2215, "optical_frequencies_at_gamma_cm-1": [94, 94, 194, 194, 200, 212, 212, 248, 403, 403, 445, 455, 461, 461, 653, 653, 1321, 2117], "highest_longitudinal_frequency_at_gamma_cm-1": 2215, "frequencies_at_zone_boundary_cm-1": {"A": [15, 15, 93, 93, 102, 149, 193, 193, 213, 213, 319, 404, 404, 456, 461, 461, 553, 653, 653, 1321, 2215], "L": [95, 102, 132, 132, 191, 199, 210, 216, 229, 230, 254, 360, 362, 394, 462, 521, 552, 656, 667, 1319, 2046], "M": [95, 116, 129, 131, 186, 201, 202, 216, 227, 238, 247, 360, 368, 387, 462, 515, 558, 656, 667, 1319, 2045]}, "dispersion_cm-1": {"(ζ, 0, 0)": {"ζ = 0": [0, 0, 0, 94, 94, 194, 200, 212, 212, 246, 248, 403, 445, 455, 461, 461, 541, 653, 662, 1321, 2117], "ζ = 1/8*": [22, 36, 69, 101, 117, 194, 195, 215, 215, 242, 248, 399, 414, 445, 461, 488, 544, 653, 663, 1321, 2104], "ζ = 1/4*": [61, 66, 115, 126, 156, 180, 197, 221, 223, 233, 245, 384, 387, 422, 461, 510, 549, 654, 664, 1320, 2076], "ζ = 3/8*": [88, 96, 127, 141, 182, 189, 200, 220, 225, 233, 244, 369, 370, 399, 462, 515, 555, 655, 666, 1319, 2053], "ζ = 1/2": [95, 116, 129, 131, 186, 201, 202, 216, 227, 238, 247, 360, 368, 387, 462, 515, 558, 656, 667, 1319, 2045]}, "(ζ, ζ, 0)": {"ζ = 0": [0, 0, 0, 94, 94, 194, 200, 212, 212, 246, 248, 403, 445, 455, 461, 461, 541, 653, 662, 1321, 2117], "ζ = 1/6": [71, 82, 123, 138, 163, 177, 199, 223, 226, 228, 243, 373, 380, 414, 463, 525, 542, 655, 664, 1320, 2068], "ζ = 1/4*": [102, 117, 129, 161, 186, 188, 202, 210, 231, 232, 245, 356, 361, 387, 472, 535, 538, 658, 665, 1319, 2045], "ζ = 1/3": [118, 118, 135, 180, 189, 189, 201, 201, 235, 240, 240, 354, 364, 364, 481, 534, 534, 662, 662, 1319, 2038], "ζ = 1/2": [95, 116, 129, 131, 186, 201, 202, 216, 227, 238, 247, 360, 368, 387, 462, 515, 558, 656, 667, 1319, 2045]}, "(0, 0, ζ)": {"ζ = 0": [0, 0, 0, 94, 94, 194, 194, 200, 212, 212, 307, 403, 403, 455, 461, 461, 553, 653, 653, 1321, 2215], "ζ = 1/8*": [6, 6, 31, 94, 94, 194, 194, 194, 213, 213, 309, 403, 403, 455, 461, 461, 553, 653, 653, 1321, 2215], "ζ = 1/4*": [10, 10, 61, 94, 94, 180, 193, 193, 213, 213, 314, 404, 404, 456, 461, 461, 553, 653, 653, 1321, 2215], "ζ = 3/8*": [13, 13, 87, 93, 93, 161, 193, 193, 213, 213, 318, 404, 404, 456, 461, 461, 553, 653, 653, 1321, 2215], "ζ = 1/2": [15, 15, 93, 93, 102, 149, 193, 193, 213, 213, 319, 404, 404, 456, 461, 461, 553, 653, 653, 1321, 2215]}}, "density_of_states": {"bin_width_cm-1": 200, "percent_of_modes": [31, 32, 18, 10, 0, 0, 5, 0, 0, 0, 5, 0]}, "mean_frequency_cm-1": 443, "mean_frequency_by_element_cm-1": {"Sm": 147, "C": 850, "O": 428, "N": 549}, "debye_temperature_of_the_mean_frequency_K": 849, "widest_gap_cm-1": 717, "branch_groups": [{"branches": 11, "range_cm-1": [0, 319], "kinetic_energy_percent": {"Sm": 53, "N": 35}}, {"branches": 6, "range_cm-1": [352, 558], "kinetic_energy_percent": {"O": 92}}, {"branches": 2, "range_cm-1": [653, 667], "kinetic_energy_percent": {"C": 66, "N": 34}}, {"branches": 1, "range_cm-1": [1319, 1321], "kinetic_energy_percent": {"N": 100}}, {"branches": 1, "range_cm-1": [2038, 2215], "kinetic_energy_percent": {"C": 71, "N": 29}}], "zero_point_energy_meV_per_atom": 82.3, "vibrational_free_energy_meV_per_atom": {"50 K": 82, "100 K": 80, "200 K": 71, "298 K": 53, "600 K": -34, "1000 K": -203}, "vibrational_entropy_J_per_K_mol_atoms": {"50 K": 1.4, "100 K": 5.3, "200 K": 13.5, "298 K": 20.2, "600 K": 34.5, "1000 K": 46.1}, "isochoric_heat_capacity_J_per_K_mol_atoms": {"50 K": 3.1, "100 K": 8.6, "200 K": 15.1, "298 K": 18.3, "600 K": 22.0, "1000 K": 23.6}, "isochoric_specific_heat_at_298_K_J_per_g_K": 0.344, "mean_on_site_force_constant_N_per_m": {"Sm": 238, "C": 861, "O": 183, "N": 483}, "rms_displacement_along_one_axis_at_298_K_Å": {"Sm": 0.071, "C": 0.087, "O": 0.082, "N": 0.103}, "rms_displacement_along_one_axis_at_0_K_Å": {"Sm": 0.031, "C": 0.058, "O": 0.053, "N": 0.065}, "rms_displacement_by_axis_at_298_K_Å": {"Sm": {"c": 0.072, "perpendicular to c": 0.071}, "C": {"c": 0.078, "perpendicular to c": 0.091}, "O": {"c": 0.085, "perpendicular to c": 0.08}, "N": {"c": 0.079, "perpendicular to c": 0.113}}}, "ground_state": {"method": "r²SCAN", "program": "our DFT code", "energy_above_hull_meV_per_atom": 0, "magnetic_order_without_4f_moments": "none"}, "notes_on_the_results": {"notes": ["The zone's boundary is listed only where a wave doubles the cell. The softest mode there has 83% of its kinetic energy on Sm, and moves the atoms mostly perpendicular to c."]}, "run_times": {"this_property": ["Our DFT code, r²SCAN single point, 29 runs: from 8 s (7 atoms, 144 k-points) to 33 s (14 atoms, 72 k-points) on 4 vCPUs (AMD EPYC), summing to 12 min.", "Our DFT code, r²SCAN single point, 21 runs: from 10 s (21 atoms, 48 k-points) to 28 s (42 atoms, 24 k-points) on 16 vCPUs (AMD EPYC), summing to 7.5 min.", "Our DFT code, r²SCAN DFPT permittivity and Born charges with their ground state (7 atoms, 108 k-points, 144-point k-mesh for the field's response in a reduced basis, 400-point k-mesh for the sum of the electric susceptibility): 72 s on 4 vCPUs (AMD EPYC).", "phonopy, phonon spectrum and thermal properties from given force constants (7 atoms): 3 s on 4 vCPUs (AMD EPYC).", "phonopy, phonon density of states from given force constants (7 atoms): 3 s on 4 vCPUs (AMD EPYC).", "phonopy, phonon dispersion from given force constants (7 atoms): 2 s on 4 vCPUs (AMD EPYC).", "Together these used 2.9 vCPU-hours."]}}